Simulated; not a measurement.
{"series": "P in place of the Ge on the dangling bonds in a stack of SiO₂ on relaxed Si₀.₅Ge₀.₅(001)", "what_changes": "the site", "about": "These values are gathered from the members' own records, and the series may have further members that aren't given here. A pair of members is compared in the methods that have both. The methods disagree on it if two put it in opposite orders, each by more than any stated margin, and it's otherwise too close to tell if one is within that margin. Signs are counted likewise. A percentage is null where the mean size is within the margin. Agreement between methods doesn't show that they're right.", "quantities": [{"quantity": "the energy that passivation takes up, in eV, with atoms exchanged with their elements and the Fermi level at mid-gap in Si₀.₅Ge₀.₅", "methods_and_checks": ["Plane-wave PAW DFT, with waves that fade out about a cutoff of 510 eV and end at 561, the one k-point (¼, ¼, ¼) and 0.01 eV of Gaussian smearing. The meta-GGA r²SCAN and the screened hybrid HSE06 each relaxed all the atoms, at a fixed lattice. The learned potential PET-MAD proposed the forms. Each defect is in its lowest held charge, and a group such as OH is whole unless a note says otherwise. A layer's band edges are calculated apart, in the same functional on a k-mesh, and lined up by the potential at its inner atoms. They are the bulk material's, and lack a thin layer's confinement, though a monolayer's are those of the lone sheet. A crystal's have r²SCAN's shift from spin–orbit coupling, which nothing else has, and a glass's lie in the tails of its bands. Against 10 measured activation energies of H₂'s reaction with dangling bonds and of the H's loss, with zero-point terms, HSE06 was 0.35 eV off on average (16% of their size). That missed our marks, but beat predicting no change between like cases. The others' mean misses were: HISS 0.36 eV (17%), r²SCAN 0.39 eV (18%). At the Si and Ge of a channel, its barriers counted from H₂ in the gas were on average 0.33 eV too low (21%), and its energies to free an H atom 0.48 eV too high (18%). Some of the measured barriers count from H₂ dissolved in the oxide, which could move that first error by 0.1 eV (6%) either way. Those are all in Si, SiGe, SiC or SiO₂, and no other material's, passivant's or step's energy was checked. r²SCAN's anharmonic X–H stretches were on average 2.6% from 12 measured ones, some of them on free surfaces. That failed our check, as it did no better between like cases than predicting no change. Against 10 measured levels of dangling bonds at Si and SiC under SiO₂, HSE06 was 0.58 eV off on average (28% of the gap). That failed our check, as it did no better between like cases than predicting no change. On Si its +1/0 levels were on average 0.31 eV too low (28%), and its 0/−1 levels 0.13 eV too high (12%). On SiC those of a C adatom over a second-layer C, which may not be the measured centre, were 2.01 eV too high (62%). Against 46 measured levels of main-group defects in bulk crystals, placed in the middle of such stacks' channels, HSE06 gave a value for 43, and was 0.13 eV off on average (7% of the gap). That missed our marks, but beat predicting no change between like cases. Against 24 measured levels of transition metals placed likewise, HSE06 was 0.18 eV off on average (13% of the gap). That passed our check. Against 9 measured levels in insulators, which are less surely assigned, HSE06 gave a value for 7, and was 0.54 eV off on average (8% of the insulator's calculated gap), mostly too low. That missed our marks, but beat predicting no change between like cases. Against 36 measured valence offsets at insulators, HSE06 was 0.73 eV off on average (36% of their size), mostly too low. That missed our marks, but beat predicting no change between like cases. HSE06's isotropic hyperfine couplings were a median of 22% from 9 measured ones. That missed our marks, but beat predicting no change between like cases. For SiO₂ on relaxed Si₀.₅Ge₀.₅(001), the HSE06 barrier for electrons from Si₀.₅Ge₀.₅ into amorphous SiO₂, as a mean over its interfaces, is 0.82 eV (27%) under one laboratory's measurement. "], "members": [{"member": "a dangling bond on Ge, backed by two Si and one Ge, at H106, 0.9 Å into the Si₀.₅Ge₀.₅ from interface 1, relaxed Si₀.₅Ge₀.₅(001) under SiO₂", "note": "At mid-gap HSE06 has the charge −1 when bare, and 0 with the passivant.", "HSE06": -1.01, "HISS": -1.2, "r²SCAN": -0.91}, {"member": "a dangling bond on Ge, backed by two Si and one Ge, at H109, 0.5 Å into the Si₀.₅Ge₀.₅ from interface 2, relaxed Si₀.₅Ge₀.₅(001) under SiO₂", "note": "At mid-gap HSE06 has the charge −1 when bare, and 0 with the passivant.", "HSE06": -1.1, "HISS": -1.29, "r²SCAN": -0.99}], "agreement": {"margin": 0.05, "all methods": {"on_each_member's_sign": {"agree": 2, "disagree": 0}, "on_each_pair's_order": {"agree": 1, "disagree": 0}}, "HISS against HSE06": {"on_each_member's_sign": {"agree": 2, "disagree": 0}, "on_each_pair's_order": {"agree": 1, "disagree": 0}, "mean_difference": -0.19, "mean_absolute_difference_as_percent_of_the_mean_size": 18.0, "mean_absolute_difference_in_changes_between_members_as_percent_of_their_mean_size": 0.0}, "r²SCAN against HSE06": {"on_each_member's_sign": {"agree": 2, "disagree": 0}, "on_each_pair's_order": {"agree": 1, "disagree": 0}, "mean_difference": 0.105, "mean_absolute_difference_as_percent_of_the_mean_size": 10.0, "mean_absolute_difference_in_changes_between_members_as_percent_of_their_mean_size": 11.1}}}]}